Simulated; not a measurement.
{"series": "Exchange of MeCp in M(MeCp)(chd) with NH3, in the gas", "what_changes": "the central atom, M", "about": "These values are gathered from the members' own records, and the series may have further members that aren't given here. A pair of members is compared in the methods that have both. The methods disagree on it if two put it in opposite orders, each by more than any stated margin, and it's otherwise too close to tell if one is within that margin. Signs are counted likewise. A percentage is null where the mean size is within the margin. Agreement between methods doesn't show that they're right.", "quantities": [{"quantity": "the reaction's enthalpy at 298 K, in kJ/mol", "methods_and_checks": ["Single points, in Gaussian bases, on PBE0-D3(BJ) structures, with shared vibrational and spin–orbit terms. CCSD(T) is in a triple-zeta basis, with MP2's correction to quadruple zeta. A member may never have been made. The check that follows covers only the members that are marked as within it. On 30 measured exchange enthalpies (nearly all the mean, per ligand, of replacing all of a centre's halides, methyls or hydrides with HF or water), ωB97M-V is off by a mean of 5 kJ/mol (11%), and passes the marks that were set beforehand."], "members": [{"member": "Co(MeCp)(chd)", "note": "ωB97M-V's reaction energy is 78 kJ/mol below CCSD(T)'s 254 (both electronic), so the main value is unsure. The methods disagree on the spin of Co(NH2)(chd): the broken-symmetry singlet (a mixture of spins, with ⟨S²⟩ = 0.41 in ωB97M-V) is lower in ωB97M(2). Every value is for the triplet. CCSD(T) is unsure for Co(MeCp)(chd), whose T1 diagnostic is 0.041. Its own record has more doubts.", "ωB97M-V": 168.1, "PBE0-D3(BJ)": 164.7, "r²SCAN-D4": 208.5, "ωB97M(2)": 372.7, "CCSD(T)": 246.5}, {"member": "Rh(MeCp)(chd)", "ωB97M-V": 206.5, "PBE0-D3(BJ)": 199.1, "r²SCAN-D4": 190.8, "ωB97M(2)": 225.7, "CCSD(T)": 209.3}, {"member": "Ir(MeCp)(chd)", "ωB97M-V": 200.5, "PBE0-D3(BJ)": 191.2, "r²SCAN-D4": 174.2, "ωB97M(2)": 216.6, "CCSD(T)": 193.6}], "agreement": {"margin": 4.0, "all methods": {"on_each_member's_sign": {"agree": 3, "disagree": 0}, "on_each_pair's_order": {"agree": 1, "disagree": 2}}, "PBE0-D3(BJ) against ωB97M-V": {"on_each_member's_sign": {"agree": 3, "disagree": 0}, "on_each_pair's_order": {"agree": 3, "disagree": 0}, "mean_difference": -6.7, "mean_absolute_difference_as_percent_of_the_mean_size": 3.5, "mean_absolute_difference_in_changes_between_members_as_percent_of_their_mean_size": 15.4}, "r²SCAN-D4 against ωB97M-V": {"on_each_member's_sign": {"agree": 3, "disagree": 0}, "on_each_pair's_order": {"agree": 1, "disagree": 2}, "mean_difference": -0.533, "mean_absolute_difference_as_percent_of_the_mean_size": 14.3, "mean_absolute_difference_in_changes_between_members_as_percent_of_their_mean_size": 173.7}, "ωB97M(2) against ωB97M-V": {"on_each_member's_sign": {"agree": 3, "disagree": 0}, "on_each_pair's_order": {"agree": 1, "disagree": 2}, "mean_difference": 80.0, "mean_absolute_difference_as_percent_of_the_mean_size": 41.7, "mean_absolute_difference_in_changes_between_members_as_percent_of_their_mean_size": 490.9}, "CCSD(T) against ωB97M-V": {"on_each_member's_sign": {"agree": 3, "disagree": 0}, "on_each_pair's_order": {"agree": 1, "disagree": 2}, "mean_difference": 24.8, "mean_absolute_difference_as_percent_of_the_mean_size": 15.3, "mean_absolute_difference_in_changes_between_members_as_percent_of_their_mean_size": 222.1}}}, {"quantity": "the saddle point's enthalpy over the separate reactants at 298 K, in kJ/mol", "methods_and_checks": ["Single points, in Gaussian bases, on PBE0-D3(BJ) structures, with shared vibrational and spin–orbit terms. CCSD(T) is in a triple-zeta basis, with MP2's correction to quadruple zeta. A member may never have been made. The check that follows covers only the members that are marked as within it. A check on 9 measured activation energies (of β-hydride elimination from alkyls of B, Al and Ga, and of the decay of SiH4, Si2H6 and GeH4) missed its marks, as only 5 gave a saddle in PBE0. With ωB97M-V added for such saddles, 9 of the same cases give one, and ωB97M-V is off by a mean of 10 kJ/mol (6.3%), and most on Si2H6, whose saddle lies under its products. Its changes between like molecules are 83% off, and too few are clear for a verdict. Any complex of the two reactants isn't calculated here. Where a Lewis acid meets a base such as NH3 or H2O, the barrier from their complex can be higher by 100 kJ/mol or more."], "members": [{"member": "Co(MeCp)(chd)", "note": "The saddle is a singlet, and leads to products of that spin or to their complex. Reaching the triplet product needs a change of spin, and a saddle in that spin may lie lower. ωB97M-V's reaction energy is 78 kJ/mol below CCSD(T)'s 254 (both electronic), so the main value is unsure. In ωB97M-V, the saddle is a mixture of spins (⟨S²⟩ is 0.52, against 0.00 for a pure singlet), and its energy isn't corrected for that. CCSD(T) is unsure for Co(MeCp)(chd), whose T1 diagnostic is 0.041. CCSD(T) is unsure for the saddle, whose T1 diagnostic is 0.045. Its own record has more doubts.", "ωB97M-V": 190.3, "PBE0-D3(BJ)": 174.9, "r²SCAN-D4": 175.9, "ωB97M(2)": 289.6, "CCSD(T)": 215.8}, {"member": "Rh(MeCp)(chd)", "note": "In enthalpy the saddle lies below the separate products, so parting those takes more than this barrier.", "ωB97M-V": 169.9, "PBE0-D3(BJ)": 149.0, "r²SCAN-D4": 131.2, "ωB97M(2)": 175.2, "CCSD(T)": 168.7}, {"member": "Ir(MeCp)(chd)", "note": "In enthalpy the saddle lies below the separate products, so parting those takes more than this barrier.", "ωB97M-V": 175.3, "PBE0-D3(BJ)": 149.6, "r²SCAN-D4": 128.2, "ωB97M(2)": 173.4, "CCSD(T)": 166.9}], "agreement": {"margin": 4.0, "all methods": {"on_each_member's_sign": {"agree": 3, "disagree": 0}, "on_each_pair's_order": {"agree": 2, "disagree": 0, "too_close_to_tell": 1}}, "PBE0-D3(BJ) against ωB97M-V": {"on_each_member's_sign": {"agree": 3, "disagree": 0}, "on_each_pair's_order": {"agree": 2, "disagree": 0, "too_close_to_tell": 1}, "mean_difference": -20.7, "mean_absolute_difference_as_percent_of_the_mean_size": 11.6, "mean_absolute_difference_in_changes_between_members_as_percent_of_their_mean_size": 50.5}, "r²SCAN-D4 against ωB97M-V": {"on_each_member's_sign": {"agree": 3, "disagree": 0}, "on_each_pair's_order": {"agree": 2, "disagree": 0, "too_close_to_tell": 1}, "mean_difference": -33.4, "mean_absolute_difference_as_percent_of_the_mean_size": 18.7, "mean_absolute_difference_in_changes_between_members_as_percent_of_their_mean_size": 160.3}, "ωB97M(2) against ωB97M-V": {"on_each_member's_sign": {"agree": 3, "disagree": 0}, "on_each_pair's_order": {"agree": 2, "disagree": 0, "too_close_to_tell": 1}, "mean_difference": 34.2, "mean_absolute_difference_as_percent_of_the_mean_size": 19.9, "mean_absolute_difference_in_changes_between_members_as_percent_of_their_mean_size": 496.1}, "CCSD(T) against ωB97M-V": {"on_each_member's_sign": {"agree": 3, "disagree": 0}, "on_each_pair's_order": {"agree": 2, "disagree": 0, "too_close_to_tell": 1}, "mean_difference": 5.3, "mean_absolute_difference_as_percent_of_the_mean_size": 6.6, "mean_absolute_difference_in_changes_between_members_as_percent_of_their_mean_size": 166.2}}}]}